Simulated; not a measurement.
{"compound": "Cd(C12H28NP2Te2)2", "formula": "C24H56CdN2P4Te4", "g_per_mol": 1119.4, "ligands_with_charges_guessed_from_their_bond_lengths": {"C12H28NP2Te2": "CC(C)P(=[Te])(N=P([Te-])(C(C)C)C(C)C)C(C)C, bound by 2 Te"}, "crystal": "The start is a measured structure (at 173 K, Chivers et al., 2005, doi:10.1039/b506174a; COD 7008703). As it's used here, it's in P-1 and is made of molecules, with 4 C24H56CdN2P4Te4 in a primitive cell.", "method": "Plane-wave PAW DFT in VASP 6.6.1, at 520 eV, without spin–orbit coupling. rev-vdW-DF2 relaxed the crystal, with its cell and in its starting symmetry unless a mode at Γ proved clearly unstable, and the free molecule. r²SCAN-D4, r²SCAN+rVV10 and, in all but the dearest crystals, PBE0-D4 are single points on those structures. The compound is taken to stay this crystal and to evaporate whole: melting, other crystal forms, the loss of a ligand and decomposition weren't calculated, so a value doesn't show that it can be sublimed. Each molecule is in a cube that keeps it over 9 Å from its images, with a dipole correction. The crystal's k-mesh is 2×1×1 for its energies, in a primitive cell of 9.5×20.2×21.9 Å, and repeats over at least 10.5 Å for its relaxation. PBE0's exact exchange is cut off at 7 Å in both phases. No larger or smaller molecule was tried in the vapour. Its vibrations weren't calculated, so it has no vapour pressure, and the crystal's stability is untested.", "known_errors": ["In a check against measurements, rev-vdW-DF2 met our marks for enthalpies and temperatures, but missed our mark for changes between like compounds. They're mostly halides, carbonyls, cyclopentadienyls and β-diketonates, with no amide or alkoxide. Some vibrations, single points and gases' shapes were redone after its first scores.", "On 69 measured crystals the enthalpy's mean error was 13% in rev-vdW-DF2, 13% in r²SCAN-D4, 19% in r²SCAN+rVV10 and 11% in PBE0-D4, with biases of +8%, +3%, +17% and +3%. Part of that is the measurements', as two of one compound differ by 13% on average, in the 39 that have several. In rev-vdW-DF2 the change between 92 like pairs was off by 14 kJ/mol (81% of its mean size), with the right sign in 40 of the 53 changes of 10 kJ/mol or more.", "On 29, the kelvins at which a measured pressure is reached were off by 8%, 12%, 8% and 12%, in that order of methods, and the pressures by a mean 1.0, 1.6, 1.0 and 1.7 powers of ten. For the 16 metal-organics, hypothetical packings included, log10 of the calculated pressure over the measured one averaged +1.2, +1.9, +0.1 and +2.4, and 9 M(acac)3's entropies of sublimation were 12 to 20% too high, which r²SCAN+rVV10's high enthalpies offset.", "Hypothetical packings were off by 24% in 25 enthalpies and 15% in 6 temperatures, in rev-vdW-DF2. The worst temperature, ZrBr4's, was off by -44%.", "A second DFT program, our DFT code, repeated 44 early crystals' static energies on the same structures. It differed by a mean 1.5% in r²SCAN+rVV10, but was always lower in rev-vdW-DF2: by 4 to 7% for compounds with carbon, and by up to 18% for halides.", "In small crystals, 680 eV (six tested) or finer grids (five) moved the static energies by 0.6% at most. Another 3 Å on the least vacuum and the mesh's least repeat (eleven) moved them by up to 0.3%, or 2% in SbI3. A larger cell for the vibrations moved six crystals' entropies by up to 1.6%, and their lowest optical modes by up to 7%, but in 39 whose first cell had forces of over 0.04 eV/Å it moved the entropy by up to 6%, and in 17 of those a low mode by 10 to 58%. ", "For a random 30 early molecules of over 35 atoms, a longer search of the gas's shapes, from another seed, gained at most 0.6 kJ/mol (0.3% of the static energy). "], "spin": {"net_unpaired_electrons": "0", "about": "No other spin of the crystal's own molecule was calculated."}, "sublimation": [{"change": "Cd(C12H28NP2Te2)2, crystal → Cd(C12H28NP2Te2)2, gas", "static_energy_kJ_per_mol": {"rev-vdW-DF2": 218.0, "r²SCAN-D4": 189.7, "r²SCAN+rVV10": 216.9, "PBE0-D4": 194.6, "range": "28.3 kJ/mol, 14% of their mean size"}, "enthalpy_at_298_K_kJ_per_mol_guessed_as_2RT_less": {"rev-vdW-DF2": 213.0, "r²SCAN-D4": 184.7, "r²SCAN+rVV10": 212.0, "PBE0-D4": 189.6, "range": "28.3 kJ/mol, 14% of their mean size"}}], "parts_of_the_first_static_energy_kJ_per_mol": {"parting_the_rigid_molecules_in_rev-vdW-DF2": 219.5, "their_relaxing_in_the_gas_in_rev-vdW-DF2": -1.5, "the_D4_term_of_r²SCAN-D4": 129.4, "the_D4_term_of_PBE0-D4": 206.4}, "in_rev-vdW-DF2": {"mean_bonds_Å": {"measured": {"Cd–Te": 2.806}, "relaxed_crystal": {"Cd–Te": 2.843}, "gas": {"Cd–Te": 2.847}}, "crystal": {"density_g_per_cm3": 1.916, "short_contacts_between_molecules_Å": {"C···H": 2.55, "H···H": 2.0, "Te···H": 2.82}, "space_group": "P-1", "hall_symbol": "-P 1", "cell_Å_and_degrees": [9.532, 20.162, 21.939, 70.847, 80.904, 78.176], "fractional_sites": "Te 0.9952 0.4297 0.1295; Te 0.7418 0.2608 0.2840; Te 0.7477 0.4872 0.2981; Te 0.1637 0.3123 0.3278; Te 0.8267 0.8392 0.2453; Te 0.4001 0.8827 0.1388; Te 0.4289 0.7910 0.3700; Te 0.4498 0.0323 0.2362; Cd 0.9108 0.3682 0.2632; Cd 0.5238 0.8845 0.2482; P 0.8034 0.4013 0.0840; P 0.7665 0.2527 0.1727; P 0.8601 0.4757 0.3953; P 0.1739 0.4123 0.3677; P 0.8717 0.8516 0.1292; P 0.6083 0.8095 0.0972; P 0.2650 0.8823 0.4111; P 0.4017 0.0174 0.3530; N 0.7578 0.3244 0.1133; N 0.0310 0.4542 0.3963; N 0.7668 0.8240 0.0964; N 0.3080 0.9586 0.3962; C 0.6667 0.5445 0.0463; C 0.5730 0.4635 0.1537; C 0.7488 0.4136 0.9584; C 0.9975 0.3563 0.9917; C 0.4704 0.2591 0.1760; C 0.6333 0.1907 0.1065; C 0.9287 0.1139 0.2049; C 0.0668 0.2173 0.1669; C 0.8033 0.3385 0.4600; C 0.8067 0.4156 0.5298; C 0.8748 0.6212 0.3549; C 0.6447 0.5840 0.4206; C 0.1858 0.5101 0.2436; C 0.3110 0.5323 0.3266; C 0.2268 0.3138 0.4890; C 0.4462 0.3469 0.4118; C 0.6394 0.4689 0.0843; C 0.8679 0.4132 0.9980; C 0.6148 0.2107 0.1693; C 0.9330 0.1902 0.1604; C 0.7687 0.4140 0.4650; C 0.8087 0.5634 0.4096; C 0.2727 0.4758 0.3024; C 0.2909 0.3730 0.4348; C 0.7389 0.9934 0.0874; C 0.0035 0.9729 0.1025; C 0.1066 0.8136 0.0467; C 0.0435 0.7193 0.1517; C 0.4640 0.6915 0.1298; C 0.6085 0.6989 0.2135; C 0.6855 0.7690 0.9850; C 0.6075 0.9001 0.9711; C 0.1241 0.8903 0.5307; C 0.3905 0.8423 0.5254; C 0.0909 0.9263 0.3102; C 0.0241 0.8235 0.4080; C 0.6579 0.0646 0.3542; C 0.6645 0.9321 0.3905; C 0.1500 0.1133 0.3366; C 0.2840 0.1049 0.4305; C 0.8847 0.9457 0.0826; C 0.0513 0.7985 0.1187; C 0.5985 0.7146 0.1410; C 0.5834 0.8247 0.0115; C 0.2475 0.8458 0.5003; C 0.0853 0.8933 0.3839; C 0.5724 0.0041 0.3888; C 0.2977 0.1029 0.3605; H 0.5653 0.5824 0.0467; H 0.7089 0.5507 0.9953; H 0.7449 0.5597 0.0693; H 0.4665 0.4977 0.1526; H 0.6418 0.4821 0.1786; H 0.5592 0.4087 0.1825; H 0.7947 0.4185 0.9080; H 0.6601 0.4585 0.9570; H 0.7041 0.3636 0.9781; H 0.9654 0.3032 0.0079; H 0.0419 0.3677 0.9404; H 0.0832 0.3551 0.0205; H 0.3817 0.2308 0.1774; H 0.4615 0.3080 0.1342; H 0.4552 0.2745 0.2206; H 0.5445 0.1630 0.1071; H 0.7347 0.1546 0.1008; H 0.6294 0.2388 0.0640; H 0.8402 0.0909 0.1972; H 0.9177 0.1119 0.2562; H 0.0309 0.0797 0.1958; H 0.1637 0.1791 0.1593; H 0.0636 0.2217 0.2159; H 0.0771 0.2699 0.1319; H 0.7462 0.3039 0.5023; H 0.9196 0.3179 0.4604; H 0.7687 0.3358 0.4154; H 0.7520 0.3774 0.5700; H 0.7738 0.4684 0.5368; H 0.9236 0.4003 0.5335; H 0.8482 0.6722 0.3659; H 0.8319 0.6295 0.3087; H 0.9927 0.6075 0.3480; H 0.6180 0.6372 0.4272; H 0.5964 0.5464 0.4638; H 0.5925 0.5866 0.3782; H 0.2445 0.5492 0.2063; H 0.0792 0.5384 0.2566; H 0.1692 0.4702 0.2222; H 0.3701 0.5688 0.2867; H 0.3810 0.5093 0.3664; H 0.2132 0.5640 0.3432; H 0.2947 0.2935 0.5297; H 0.2235 0.2689 0.4714; H 0.1167 0.3325 0.5075; H 0.5082 0.3220 0.4543; H 0.5008 0.3900 0.3781; H 0.4507 0.3064 0.3875; H 0.5657 0.4523 0.0598; H 0.9035 0.4657 0.9801; H 0.6192 0.1617 0.2112; H 0.9334 0.1922 0.1093; H 0.6524 0.4337 0.4605; H 0.8580 0.5549 0.4547; H 0.3724 0.4424 0.2888; H 0.2880 0.4184 0.4531; H 0.7131 0.9997 0.1363; H 0.6504 0.9722 0.0773; H 0.7427 0.0467 0.0520; H 0.1121 0.9450 0.0920; H 0.9867 0.9670 0.1549; H 0.0006 0.0301 0.0762; H 0.2081 0.7772 0.0415; H 0.1288 0.8684 0.0244; H 0.0284 0.8049 0.0193; H 0.1499 0.6872 0.1450; H 0.0110 0.7077 0.2041; H 0.9657 0.7022 0.1301; H 0.4658 0.6344 0.1561; H 0.4558 0.6994 0.0783; H 0.3665 0.7215 0.1488; H 0.6207 0.6410 0.2375; H 0.5098 0.7247 0.2359; H 0.7011 0.7180 0.2226; H 0.6716 0.7797 0.9336; H 0.7982 0.7720 0.9881; H 0.6671 0.7142 0.0110; H 0.5879 0.9105 0.9203; H 0.7197 0.9064 0.9713; H 0.5355 0.9410 0.9895; H 0.1213 0.8686 0.5839; H 0.0183 0.8891 0.5174; H 0.1402 0.9463 0.5160; H 0.3838 0.8170 0.5783; H 0.4132 0.8967 0.5147; H 0.4810 0.8118 0.5030; H 0.9809 0.9409 0.2951; H 0.1517 0.8878 0.2857; H 0.1423 0.9743 0.2932; H 0.0078 0.8033 0.4613; H 0.0966 0.7822 0.3902; H 0.9193 0.8317 0.3891; H 0.7547 0.0571 0.3789; H 0.5964 0.1175 0.3526; H 0.6935 0.0643 0.3040; H 0.7556 0.9230 0.4192; H 0.7088 0.9316 0.3409; H 0.6042 0.8874 0.4120; H 0.0866 0.1649 0.3385; H 0.0898 0.0709 0.3674; H 0.1604 0.1117 0.2864; H 0.2131 0.1545 0.4339; H 0.3881 0.1043 0.4464; H 0.2362 0.0593 0.4641; H 0.9111 0.9439 0.0322; H 0.1234 0.8155 0.1436; H 0.6965 0.6862 0.1201; H 0.4699 0.8196 0.0116; H 0.2236 0.7915 0.5119; H 0.0192 0.9324 0.4069; H 0.5348 0.0045 0.4392; H 0.3579 0.1448 0.3281"}, "gas": {"Cd(C12H28NP2Te2)2": {"search": "The learned potential OrbMol-v2 relaxed 40 shaken starts, with any groups turned, and no other isomer tried. DFT relaxed the shape that it has in the crystal's start, and the potential's lowest. The first ended lower, by 0.3 kJ/mol.", "ligand_atoms_at_bonding_distance": "Cd has 4 Te", "dipole_D": 0.04, "structure_Å": "Te 1.103 1.522 -2.150; Te -2.821 0.292 0.331; Te 1.212 0.918 2.397; Te 0.506 -2.733 -0.578; Cd -0.006 0.006 -0.006; P -0.817 3.012 -2.477; P -3.275 1.309 -1.854; P 1.730 -1.277 3.367; P 2.376 -3.058 0.979; N -2.300 2.429 -2.434; N 2.325 -2.455 2.460; C 0.571 5.272 -1.511; C -0.794 3.943 0.151; C -1.602 4.884 -4.406; C -0.804 2.632 -5.228; C -4.832 3.319 -0.737; C -5.459 2.573 -3.068; C -4.648 -0.966 -2.804; C -2.172 -0.812 -3.290; C -0.898 -2.211 3.290; C 0.554 -3.061 5.188; C 4.299 -0.433 4.076; C 2.487 -0.050 5.795; C 3.939 -1.000 -0.071; C 5.181 -2.995 0.882; C 1.308 -5.488 1.858; C 2.875 -5.612 -0.121; C -0.691 4.433 -1.295; C -0.620 3.729 -4.174; C -4.928 2.130 -1.699; C -3.477 -0.032 -3.117; C 0.224 -1.875 4.274; C 2.999 -0.968 4.682; C 3.935 -2.517 0.127; C 2.550 -4.892 1.191; H 0.596 6.094 -0.778; H 0.622 5.718 -2.516; H 1.472 4.656 -1.360; H -0.872 4.807 0.832; H 0.109 3.375 0.427; H -1.667 3.293 0.315; H -1.493 5.260 -5.436; H -1.435 5.730 -3.723; H -2.640 4.538 -4.280; H -1.829 2.232 -5.187; H -0.638 3.050 -6.233; H -0.100 1.801 -5.076; H -5.826 3.775 -0.608; H -4.152 4.085 -1.144; H -4.458 3.013 0.251; H -6.420 3.096 -2.940; H -5.628 1.729 -3.753; H -4.755 3.271 -3.546; H -5.616 -0.444 -2.770; H -4.491 -1.467 -1.836; H -4.715 -1.745 -3.582; H -2.261 -1.499 -4.147; H -1.965 -1.415 -2.391; H -1.307 -0.153 -3.463; H -1.791 -2.544 3.844; H -0.603 -3.015 2.598; H -1.178 -1.335 2.686; H -0.371 -3.432 5.658; H 1.253 -2.793 5.994; H 0.997 -3.890 4.616; H 5.071 -0.362 4.859; H 4.146 0.571 3.648; H 4.675 -1.091 3.281; H 3.281 0.094 6.546; H 1.607 -0.457 6.313; H 2.220 0.941 5.394; H 4.859 -0.696 -0.596; H 3.898 -0.465 0.890; H 3.079 -0.672 -0.674; H 6.084 -2.600 0.389; H 5.267 -4.091 0.906; H 5.179 -2.631 1.920; H 1.479 -6.555 2.074; H 0.432 -5.405 1.197; H 1.074 -4.980 2.803; H 2.969 -6.693 0.069; H 3.816 -5.269 -0.575; H 2.068 -5.468 -0.857; H -1.591 5.032 -1.534; H 0.420 4.100 -4.214; H -5.594 1.364 -1.262; H -3.681 0.535 -4.046; H -0.089 -1.008 4.883; H 3.187 -1.980 5.085; H 3.886 -3.003 -0.864; H 3.403 -4.978 1.890"}}}, "run_times": ["r²SCAN single point on a molecule, to choose its spin, in VASP (91 atoms): 118 s on 32 vCPUs (AMD EPYC).", "rev-vdW-DF2 relaxation of a crystal and its cell in VASP (364 atoms): 4,285 s on 32 vCPUs (AMD EPYC).", "single points on a crystal, up to r²SCAN+rVV10, in VASP (364 atoms): 2,101 s on 32 vCPUs (AMD EPYC).", "single points on a crystal, up to PBE0, in VASP (364 atoms): 8,264 s on 32 vCPUs (Intel Xeon).", "rev-vdW-DF2 single point on a molecule in its crystal's shape, in VASP, 2 runs (91 atoms): 221 to 289 s each on 32 vCPUs (AMD EPYC, Intel Xeon).", "a search of a molecule's shapes, with the learned potential OrbMol-v2 (91 atoms): 337 s on 8 vCPUs (AMD EPYC).", "rev-vdW-DF2 relaxation of a molecule in VASP, 2 runs (91 atoms): 745 to 986 s each on 32 vCPUs (AMD EPYC).", "single points on a molecule, up to r²SCAN+rVV10, in VASP (91 atoms): 877 s on 32 vCPUs (AMD EPYC).", "single points on a molecule, up to PBE0, in VASP (91 atoms): 3,000 s on 32 vCPUs (Intel Xeon)."]}